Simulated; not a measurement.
{"property": "XPS core-level shifts at a defect", "host": "bulk hexagonal BN", "formula": "BN", "space_group": "P6_3/mmc", "defect": "Si on a site of B next to Si on a site of B", "symbol": "Si_B–Si_B(0)", "charge": 0, "series": ["Core-level shifts of Si in bulk hexagonal BN", "Core-level shifts of the host's atoms around a guest on a site of B next to Si on a site of B in bulk hexagonal BN"], "method": "Every value is calculated by DFT, and not measured, in the plane-wave PAW program VASP 6.6.1. The cell has 168 sites, on the measured lattice (Wyckoff, Crystal Structures, volume 1, 1963), with one mean-value k-point, a cutoff of 410 eV and the PAW files B_GW, N and Si_GW. The start is the lowest state of this charge in an earlier search of many sites, shapes and spins, in r²SCAN and HSE06. Its relaxation is in the meta-GGA r²SCAN, as a closed shell. That state's bonds, charges and core levels are used to choose at most three atoms, within 5.5 Å of the defect. On that structure, r²SCAN, the screened hybrid HSE06 and the GGA PBEsol give each one's binding energy as the difference of two total energies (ΔSCF), without and with a whole core hole. Its electron leaves the cell, the valence electrons relax, and the atoms and the other core electrons are held. The hole has no spin, and there is no spin–orbit coupling. Such an energy holds a constant of the PAW file, so only its shift is given, from a reference in the same supercell. Our own code aligns each cell with the perfect one by its far atoms' core levels, and takes out the potential of a charged defect's images, as Kumagai and Oba's point charges (Phys. Rev. B 89, 195205) in the crystal's calculated static permittivity. Bader charges are from critic2, with the smooth valence density summed in the whole density's basins, so they can differ from all-electron ones. The warm-ups start from neutral atoms' density, which in a charged cell draws a harmless warning from VASP's mixer (BRMIX).", "definitions": "A positive shift is to a higher binding energy. It's that between two peaks of one sample, with one Fermi level, in the limit of few defects. A defect that moves the Fermi level also moves all the peaks together, which isn't counted. A charged defect's own potential is counted, with no screening by free carriers or by a nearby defect of the other sign. The initial-state part is from the Kohn–Sham core level in the ground state, and the screening part is the rest, which is negative where the electrons screen the hole better than at the reference. The final state is the one that an SCF with a closed shell reached, and there are no satellites, widths or intensities. Few atoms lie beside a dilute defect, so a shift doesn't show that its peak could be seen. A small v is a vacancy.", "lab_check": "This method missed its lab check, whose mark was a mean miss of 25%. On 36 shifts of a host's atom with one or two known bonds changed, r²SCAN's mean miss was 0.63 eV, or 56% of the measured shifts' mean size (59% in HSE06 and 52% in PBEsol). Of the 34 that were measured at 0.3 eV or more, it gave 33 the right sign and 1 almost no shift, but it gave the smaller shift of Si–H in silicon the wrong sign. All are lines of O, C, Si, Ge or As, so no metal's line was checked, and none was measured at a lone defect in a bulk crystal. They are of the same bond at a surface, at an interface or in a film, where its strain, screening and charge differ. Our shift was too large in 13 of the 14 where our defect was charged (mostly O–H), and too small in 15 of the 22 where it was neutral. On 6 shifts between two forms of a guest, mostly in heavily doped or implanted samples, r²SCAN's mean miss was 2.55 eV (89%), with every sign right. Most of that miss is from two shifts in SiO₂ between forms of opposite charge, which it made about 2.5 times too large.", "known_error": "In our tests in r²SCAN, a cell about twice as large moved 35 shifts at 16 charged defects by a mean 0.02 eV (1.5% of their mean size) and at most 0.08, and 12 shifts at 6 neutral ones by a mean 0.04 eV (6%) and at most 0.15, at a deep defect in silicon. A cutoff of 600 eV with harder PAW files for the light elements moved 20 shifts by a mean 0.01 eV (0.7%). Like atoms' core levels in the perfect cells differ by up to 0.04 eV, and mostly by under 0.01, so a shift of under 0.1 eV means little. Searching 61 defects again, with three times the random moves, found a lower state at 7 of their 183 stable charges (4%).", "notes": ["In our tests on a few gas molecules, the frozen core of this PAW file for Si made Si 2p shifts about 10% larger than all-electron ΔSCF's in PySCF with bonds to F or Cl, and about 20% with bonds to O."], "lines": [{"line": "Si 2p", "atom": "Si1", "which": "the defect's own Si", "neighbours_in_r²SCAN": "4 N at 1.64 to 1.95 Å", "Bader_charge_in_r²SCAN_e": 3.05, "against": "the line of Si_B(+1) in the same crystal", "shift_eV": {"r²SCAN": -0.78, "HSE06": -0.78, "PBEsol": -0.77}, "agreement_between_methods": "The three methods agree on the sign. They span 0.01 eV, or 1% of their mean size.", "parts_in_r²SCAN_eV": {"initial_state": -0.73, "screening": -0.05}, "alignment_and_images_included_in_r²SCAN_eV": -0.61, "reference_sites_in_r²SCAN": [{"neighbours": "4 N at 1.66 to 1.96 Å", "Bader_charge_e": 3.06}]}, {"line": "Si 2p", "atom": "Si2", "which": "the defect's own Si", "neighbours_in_r²SCAN": "3 N at 1.74 to 1.75 Å and 1 B at 2.13 Å", "Bader_charge_in_r²SCAN_e": 2.17, "against": "the line of Si_B(+1) in the same crystal", "shift_eV": {"r²SCAN": -2.62, "HSE06": -2.64, "PBEsol": -2.44}, "agreement_between_methods": "The three methods agree on the sign. They span 0.20 eV, or 8% of their mean size.", "parts_in_r²SCAN_eV": {"initial_state": -2.39, "screening": -0.23}, "alignment_and_images_included_in_r²SCAN_eV": -0.61, "reference_sites_in_r²SCAN": [{"neighbours": "4 N at 1.66 to 1.96 Å", "Bader_charge_e": 3.06}]}, {"line": "N 1s", "atom": "N3", "which": "the N whose bonds the defect changes most, or one of several such, which is on or near a site of its own, 1.6 Å from the nearest part of the defect", "neighbours_in_r²SCAN": "1 B at 1.43 Å and 2 Si at 1.64 to 1.75 Å", "Bader_charge_in_r²SCAN_e": -2.29, "against": "the line of N in the perfect crystal", "shift_eV": {"r²SCAN": -0.7, "HSE06": -0.7, "PBEsol": -0.66}, "agreement_between_methods": "The three methods agree on the sign. They span 0.04 eV, or 6% of their mean size.", "parts_in_r²SCAN_eV": {"initial_state": -0.53, "screening": -0.17}, "alignment_and_images_included_in_r²SCAN_eV": 0.19, "reference_sites_in_r²SCAN": [{"neighbours": "3 B at 1.45 Å", "Bader_charge_e": -2.22}]}], "structure_in_r²SCAN": {"shape": "One Si lies 0.97 Å from a 3-fold site of B, with 4 N at 1.64 to 1.95 Å. One Si lies 0.94 Å from a 3-fold site of B, with 3 N at 1.74 to 1.75 Å and 1 B at 2.13 Å. Those two atoms are 2.83 Å apart.", "largest_force_eV_per_Å": 0.02, "triplet_above_the_closed_shell_at_this_structure_and_k_point_eV": 3.23, "nearest_and_most_shifted_atoms": {"columns": "atom, x, y and z (Å from the defect's middle), Bader charge (e), and initial-state shift (eV; B 1s, N 1s and Si 2p) from its own site in the perfect crystal, or for one of the defect's own atoms from its reference", "rows": ["Si1 0.627 0.933 -0.856 +3.05 -0.73", "Si2 -0.627 -0.932 0.856 +2.17 -2.39", "N3 -0.798 0.225 -0.452 -2.29 -0.53", "N4 0.627 2.549 -0.408 -2.25 +0.26", "N5 1.976 0.165 -0.218 -2.26 +0.28", "N6 -1.982 -1.945 0.462 -2.24 -0.52", "N7 0.719 -1.930 0.339 -2.25 -0.29", "N8 0.664 0.754 -2.799 -2.29 +2.08", "B9 -0.592 -0.109 2.817 +1.71 -0.97", "B10 -1.971 1.001 -0.194 +2.23 +0.23", "B11 -3.181 -1.209 0.200 +2.22 -0.05", "B12 3.179 0.951 -0.068 +2.22 +0.41", "B13 0.661 2.226 -3.196 +2.21 +1.13", "B14 1.894 3.183 -0.135 +2.22 +0.39", "B15 -0.656 3.193 -0.186 +2.22 +0.42", "N16 -0.593 -1.492 3.507 -2.20 -0.92", "B17 -0.636 -0.013 -3.079 +2.21 +1.11", "B18 1.950 -0.013 -3.093 +2.21 +1.08", "N19 -1.859 0.702 3.150 -2.20 -0.82", "N20 0.674 0.701 3.134 -2.20 -0.83"]}, "references": {"Si_B(+1)": "One Si lies 0.85 Å from a 3-fold site of B, with 4 N at 1.66 to 1.96 Å."}, "primitive_cell_Å": ["2.5040 0.0000 0.0000", "-1.2520 2.1685 0.0000", "0.0000 0.0000 6.6610"], "supercell_matrix": [[-2, 3, -1], [-2, 3, 1], [5, 3, -1]], "nearest_image_Å": 12.8}, "run_times": ["r²SCAN relaxation in VASP, with core levels and a triplet's single point, 2 runs (168 atoms): 327 to 372 s each on 16 vCPUs (AMD EPYC, Intel Xeon).", "r²SCAN relaxation of the perfect cell in VASP, with core levels (168 atoms): 107 s on 16 vCPUs (AMD EPYC).", "r²SCAN single point in VASP, and its Bader charges in critic2, 3 runs (168 atoms): 154 to 213 s each on 16 vCPUs (AMD EPYC, Intel Xeon).", "r²SCAN single points without a core hole and with each, in VASP, from a semilocal warm-up, 3 runs (168 atoms): 156 to 498 s each on 16 vCPUs (AMD EPYC).", "HSE06 single point without a core hole, in VASP, from a semilocal warm-up, 3 runs (168 atoms): 444 to 569 s each on 16 vCPUs (AMD EPYC, Intel Xeon).", "HSE06 single point with a core hole, in VASP, from a semilocal warm-up, 5 runs (168 atoms): 432 to 526 s each on 16 vCPUs (AMD EPYC).", "PBEsol single points without a core hole and with each, in VASP, from a semilocal warm-up, 3 runs (168 atoms): 129 to 199 s each on 16 vCPUs (AMD EPYC, Intel Xeon).", "PBEsol single point without a core hole, in VASP, from a semilocal warm-up (168 atoms): 57 s on 16 vCPUs (AMD EPYC)."]}